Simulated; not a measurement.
{"formula": "Rb2YbBr4", "space_group": "I4/mmm", "property": "refractive index and optical absorption", "method": {"name": "r²SCAN+rVV10 by independent particles, moved to HSE06's gap, without excitons, local fields, phonons or spin–orbit coupling", "program": "dft", "known_error": "We have no test on compounds of ytterbium, and in our tests on 54 other crystals with direct gaps over 1.2 eV, it missed the refractive index measured below the gap by 3% on average."}, "notes": ["The onsets share the error of HSE06's gap. In our tests on two compounds of divalent ytterbium, HSE06's gap without spin–orbit coupling was 0.3 and 0.85 eV narrower than the measured one.", "HSE06 puts ytterbium's filled 4f levels too high, so a gap that starts from them is too narrow, and far too narrow with the coupling.", "The remaining notes are on the crystal's structure and ground state.", "r²SCAN binds trivalent Yb too weakly, by about 0.6 eV for each Yb atom beyond its usual error, and divalent YbCl₂ by 0.4, in our tests against measurement.", "r²SCAN puts ytterbium's filled 4f states too high, so the real gap may be much wider than r²SCAN's.", "The ground state's two gaps alone don't show whether spin–orbit coupling has inverted the bands.", "With spin–orbit coupling a gap in r²SCAN+rVV10 is usually too narrow, unless the bands are inverted, so it needn't be nearer the real one than the gap without."], "caution": "Some of these results are doubtful; see the notes after them.", "structure": {"cell": {"a": 5.573, "c": 17.145}, "sites": [["Rb", "4e", 0, 0, 0.3609], ["Yb", "2a", 0, 0, 0], ["Br", "4c", 0, 0.5, 0], ["Br", "4e", 0, 0, 0.1664]], "relaxed_in": "r²SCAN+rVV10", "starting_structure": "a calculated one from the Alexandria database"}, "values": {"refractive_index_at_long_wavelengths": 1.66, "electronic_permittivity": 2.74, "refractive_index_at_589_nm": 1.69, "refractive_index_at_589_nm_by_polarisation": {"across c": 1.7, "along c": 1.67}, "birefringence_at_long_wavelengths": 0.022, "birefringence_at_589_nm": 0.033, "abbe_number": null, "onset_of_direct_absorption_at_1_per_μm_eV": 3.26, "onset_above_band_gap_eV": 0.6, "onset_of_direct_absorption_at_10_per_μm_eV": 4.13, "direct_absorption_at_589_nm_per_μm": 0, "efficiency_of_an_ideal_solar_cell_0.5_μm_thick_by_direct_absorption_percent": 4.9}, "ground_state": {"method": "r²SCAN+rVV10", "program": "dft", "energy_above_hull_meV_per_atom": 39, "magnetic_order": "none"}, "notes_on_the_results": {"notes": ["The shift to HSE06's gap, of 2.14 eV, is probably set by d or f levels. It would then be false for the other transitions, and this spectrum far from the real one.", "Every transition is moved up by 2.14 eV, which makes the least direct gap 2.66 eV, as in HSE06. That is also its band gap.", "The transition across r²SCAN+rVV10's least direct gap, at Γ, is weak: its Kane energy 2|p|²/m is 0.04 eV, as a mean over polarisations (0.04 across c and 0.05 along c). That is summed over the 3 transitions within about 0.03 eV of the lowest. No transition at that point up to 3.0 eV higher has a mean Kane energy of 1 eV.", "Direct absorption that is under 1 per μm, but can still matter in a thick piece, begins at the least direct gap of 2.66 eV.", "Some polarisation reaches 1 per μm at 3.26 eV, and at 3.71 eV all of them do, a spread of 0.45 eV. By axis, it is first reached at 3.26 eV across c and 3.71 eV along c.", "Up to 10 eV, the mean ε₂, smoothed by 0.1 eV, has peaks of 0.46 at 3.5 eV, 1.1 at 4.3 eV and 3.9 at 8.8 eV.", "The mean index rises by 0.0381 from 656 to 486 nm, for an Abbe number of 18.2, which doesn't count, since the crystal absorbs at or near those wavelengths.", "Sunlight (AM1.5G) offers 4.4 mA/cm² above the band gap of 2.66 eV, of which a film 500 nm thick on a mirror, with no reflection at its front, absorbs 2.3. With only the radiative loss of a perfect absorber with that gap, a film's efficiency would be 4.9%. That is as uncertain as the absorption near the edge.", "The shift exceeds the gap that it corrects, so the strength of the absorption near the edge is uncertain. r²SCAN+rVV10 misplaces the f levels of Yb, so the transitions from or to them are unreliable.", "Spin–orbit coupling, which is left out, narrows the least direct gap by 0.62 eV, and may move the onsets by as much. The absorption at 589 nm could then be much stronger. A solar cell's efficiency could be far from this one."]}, "run_times": {"this_property": ["HSE06 single point with band energies (7 atoms, 75 k-points, bands at 4 k-points): 74 s on 16 vCPUs (Intel Xeon).", "r²SCAN+rVV10 single point with independent-particle optics (7 atoms, 147 k-points, 86 bands, k·p interpolation between the k-points): 45 s on 4 vCPUs (Intel Xeon).", "r²SCAN+rVV10 single point with independent-particle optics (7 atoms, 147 k-points, 1 k-point for the optics, 18 empty bands): 30 s on 4 vCPUs (Intel Xeon).", "Together these used 25 vCPU-minutes."]}}